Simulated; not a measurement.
{"formula": "GeS2", "space_group": "P4_2/nmc", "property": "point defect", "of": {"defect": "F on S's site"}, "method": {"name": "DD-RSH-CAM supercell at one k-point, with the atoms held where r²SCAN+rVV10 left them after a search in PBEsol, and corrected for its size", "program": "VASP 6.6.1, with our DFT code for the band gap and the permittivities, and pydefect 0.10.1 for the correction", "known_error": "Seventeen donors' levels were 0.19 eV from measured ones on average, but the six deeper than 0.1 eV were 0.4 off and the worst 1.7."}, "notes": ["Charges from +1 to −1 were calculated, in a supercell of 48 atoms whose images lie 9.8 Å apart. There, at one mean-value k-point, away from Γ, VASP relaxed ten defect structures with PBEsol, and then, with r²SCAN+rVV10, the best at each charge that the defect held. A relaxation stops, often at its first step in the second functional, once it is predicted to gain under 4 meV more in the first or 8 meV in the second, and that gain is counted. One that runs out of steps may have up to 50 meV left. The size correction (after Kumagai and Oba) uses a static permittivity of 5.2 to 10.1 by axis.", "Only the nearest neighbours are listed, so longer bonds may be left out.", "The remaining notes are on the crystal's structure and ground state.", "A real form can lie above another if it is made at high pressure or temperature. DFT can also misrank two forms, as r²SCAN puts rutile above anatase, and hcp Co above bcc.", "The gap in r²SCAN+rVV10 is typically 20 to 30% too narrow, by our tests."], "caution": "Some of these results are doubtful; see the notes after them.", "structure": {"origin_choice": 2, "cell": {"a": 3.476, "c": 11.006}, "sites": [["Ge", "2a", 0.75, 0.25, 0.75], ["S", "4d", 0.25, 0.25, 0.1221]], "relaxed_in": "r²SCAN+rVV10", "starting_structure": "a calculated one from the Materials Project"}, "values": {"host_band_gap_eV": 2.81, "stable_charges": [1, 0, -1], "transition_levels": [{"charges": "+1/0", "above_valence_band_eV": 1.18, "below_conduction_band_eV": 1.62}, {"charges": "0/-1", "above_valence_band_eV": 1.75, "below_conduction_band_eV": 1.05}]}, "ground_state": {"method": "r²SCAN+rVV10", "program": "our DFT code", "energy_above_hull_meV_per_atom": 26, "magnetic_order": "none"}, "notes_on_the_results": {"notes": ["VASP then ran DD-RSH-CAM on three of the defect's structures and on the perfect cell, with the atoms held. Those are the states that were stable in r²SCAN or might become so, and the hybrid hasn't tested any other charge. The valence-band top is the perfect cell's highest level, moved by r²SCAN's step from its k-point to the true top, and the gap of 2.8 eV is DD-RSH-CAM's by our DFT code. DD-RSH-CAM's share of exact exchange falls from 100% at short range to 18% at long range, which is the inverse of the crystal's electronic permittivity, and is half way between at 0.4 Å.", "As the Fermi level rises through the gap, the defect's charge goes from +1 to 0, then −1. (+1/0) lies 1.18 eV above the valence-band top and 1.62 eV below the conduction-band bottom. (0/−1) lies 1.75 eV above the valence-band top and 1.05 eV below the conduction-band bottom.", "Counting from the valence-band top, the study from r²SCAN+rVV10's energies, in HSE06's gap of 2.3 eV, has (+1/0) at 0.91 eV; (0/−1) at 1.35 eV. That puts (+1/0) 1.36 eV and (0/−1) 0.91 eV below HSE06's conduction-band bottom.", "At a charge of +1, it has 2 Ge at 1.98 to 2.03 Å, where S had 2 Ge at 2.24 Å, and lies 0.8 Å off the site. At a charge of 0, with one unpaired electron and 46% of the atoms' spin on one Ge, it has 1 Ge at 1.80 Å, where S had 2 Ge at 2.24 Å (of which 1 Ge is now 2.52 Å away), and lies 0.7 Å off the site. At a charge of −1, it has 1 Ge at 1.78 Å, where S had 2 Ge at 2.24 Å (of which 1 Ge is now 2.76 Å away), and lies 0.9 Å off the site.", "At a charge of 0, DD-RSH-CAM leaves a force of 1.3 eV/Å, net of any in the perfect cell, on an atom, so that state might gain up to some tenths of an eV by relaxing.", "The remaining notes are on the crystal's structure and ground state.", "The crystal lies 26 meV per atom above another structure of this formula, a measured one (COD 1528803) in space group I-42d, whose strongest bonds, judged by their lengths, form a three-dimensional network."]}, "run_times": {"this_property": ["Our DFT code, r²SCAN DFPT permittivity and Born charges with their ground state (6 atoms, 128 k-points, 432-point k-mesh for the density and further k-points of its own for the field's response): 62 s on 4 vCPUs (AMD EPYC).", "Our DFT code, RPA@r²SCAN dielectric matrix at one q-point with its ground state (6 atoms, 9 k-points, 1,194 empty bands, 150 eV screening cutoff): 12 s on 16 vCPUs (AMD EPYC).", "Our DFT code, DD-RSH-CAM single point (6 atoms, 98 k-points): 19 s on 16 vCPUs (AMD EPYC).", "Our DFT code, DD-RSH-CAM's screened stand-in single point with band energies (6 atoms, 98 k-points, bands at 4 k-points): 32 s on 16 vCPUs (AMD EPYC).", "Our DFT code, r²SCAN single point, 2 runs (6 atoms): 6 s (64 k-points) and 7 s (288 k-points) on 4 vCPUs (AMD EPYC).", "Our DFT code, r²SCAN single point with band energies, 2 runs (6 atoms, 64 k-points): 7 s (bands at 21 k-points) and 8 s (bands at 67 k-points) on 4 vCPUs (AMD EPYC).", "Our DFT code, HSE06 single point with band energies (6 atoms, 98 k-points, bands at 4 k-points): 30 s on 16 vCPUs (AMD EPYC).", "Our DFT code, r²SCAN single point with band energies (6 atoms, 144 k-points, bands at 4 k-points): 6 s on 4 vCPUs (AMD EPYC).", "Our DFT code, r²SCAN DFPT Γ-point phonons, permittivity and Born charges with their ground state (6 atoms, 128 k-points, 432-point k-mesh for the density and further k-points of its own for the field's response): 29 s on 16 vCPUs (AMD EPYC).", "pydefect, finite-size charge corrections, 11 runs: 2 to 3 s each on 4 vCPUs (AMD EPYC), summing to 31 s.", "Its runs, timed or not, include those on the perfect crystal, and the semilocal search for the defect's structures."]}}